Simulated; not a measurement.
{"formula": "YAtCl2", "space_group": "C2/m", "property": "electric field gradients and quadrupole couplings", "method": {"name": "r²SCAN+rVV10", "program": "dft", "known_error": "In our tests on 74 crystals, 83 quadrupole couplings of various elements lay typically 10% from the measured ones, and within 25% four times in five, though small ones can be far off."}, "notes": ["The gradients are for atoms at rest. Vzz is the tensor's principal value of largest size. A coupling is the size of eQVzz/h, for the isotope's tabulated quadrupole moment Q (Stone, IAEA, INDC(NDS)-0833, 2021).", "Spin–orbit coupling is left out, which can move the gradients at and beside At. In our tests it moved some heavy elements' by next to nothing, and Bi's in Bi₂Se₃ by over half.", "We haven't compared a gradient at At with measurement, so the known error doesn't cover it.", "The remaining notes are on the crystal's structure and ground state.", "Nearly all the compounds of At from which the hull is built are copies of like elements' compounds, so a missing competing phase is likelier than usual.", "Spin–orbit coupling, left out unless a result names it, is strong in At. In our r²SCAN tests it raised four astatides' formation energies by 0.2 eV per At atom, lowered KAtF₄'s by as much, and narrowed the astatides' gaps by up to 0.9 eV.", "The gap of a halide in r²SCAN+rVV10 is typically 25 to 35% too narrow, by our tests.", "With spin–orbit coupling a gap in r²SCAN+rVV10 is usually too narrow, so it needn't be nearer the real one than the gap without."], "values": {"sites": {"Y": {"Vzz_1e21_V_per_m2": -2.36, "asymmetry": 0.1}, "At": {"Vzz_1e21_V_per_m2": -33.3, "asymmetry": 0.22}, "Cl": {"Vzz_1e21_V_per_m2": -4.02, "asymmetry": 0.55, "Vzz_axis": "at 89° to its shortest bond (to Y)", "isotope": "35Cl", "quadrupole_coupling_size_MHz": 7.94, "highest_NQR_line_MHz": 4.17}}}, "structure": {"cell": {"a": 6.725, "b": 13.084, "c": 6.483, "beta": 99.42}, "sites": [["Y", "4g", 0, 0.1689, 0], ["At", "4i", 0.2277, 0, 0.2833], ["Cl", "8j", 0.2157, 0.3091, 0.2328]], "relaxed_in": "r²SCAN+rVV10", "starting_structure": "a guess, made by putting other elements into another crystal's structure, with its cell estimated from like compounds, by learned potentials and a fit to DFT's volumes"}, "ground_state": {"method": "r²SCAN+rVV10", "program": "dft", "energy_above_hull_meV_per_atom": 25, "magnetic_order": "none"}, "notes_on_the_results": {"notes": ["By Löwdin's projections, Cl's p orbital along the axis of Vzz holds 1.86 electrons, and the two across it 1.79 each on average. These counts move charge from anions to cations, so they compare only between sites with like neighbours, and to about 0.03 electron. In our tests an imbalance of under 0.2 electron followed the gradient poorly."]}, "run_times": {"this_property": ["r²SCAN+rVV10 single point with electric field gradients (8 atoms, 135 k-points): 29 s on 4 vCPUs (Intel Xeon).", "r²SCAN+rVV10 single point (8 atoms, 135 k-points): 57 s on 4 vCPUs (Intel Xeon).", "Together these used 5.7 vCPU-minutes."]}}